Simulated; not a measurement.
{"material": "amorphous SiO₂/largely crystalline HfO₂ with an oxide layer of 75% Sn and 25% Sr", "family": "dipole layers between amorphous silica and largely crystalline hafnia", "design": {"dopant": "Sr", "codopant": "Sn", "share": 75}, "added_cations_1e14_per_cm2": {"Sn": 5.44, "Sr": 1.81}, "method": "Learned potentials made this structure. NEP89 quenched the two films, and PET-MAD relaxed them, and then, with every mass set to 25 u, melted the middle of the stack at 5000 K, held it at 3200 K for 4.5 ps, cooled it to 1400 K in 9 ps and then to 100 K, and relaxed it. r²SCAN at 500 eV (PAW, Γ point, dipole correction) then relaxed it for up to 12 steps, towards 0.12 eV/Å. Atoms tagged 0 stayed where the potentials put them, and those tagged 2 moved as one body. The undoped stacks' and crystalline oxides' values were calculated beforehand in the DFT code, with the same PAW files. A threshold shift is the vacuum step of a blank, which is the same stack with a layer of HfO₂, less this stack's.", "check_against_measurements": "This method missed its check: for six elements, differences between mean shifts were 0.32 V off, where 0.25 was allowed and predicting no change gives 0.44. That supports a large change's direction, and not its size. The other quantities are unchecked. No measured shift was compared for Sn. Measured with Sr alone, in other stacks: the most negative of five caps of unknown dose (Kirsch et al., Applied Physics Letters, 2008), whose shifts were 0.25 to 0.6 V in size (Sivasubramani et al., VLSI Symposium 2007).", "limits": "There is no silicon channel, gate metal or fixed charge, and the layer was put at the interface by hand. The potentials have no explicit long-range electrostatics. PET-MAD's energies favour large dipoles more than r²SCAN's do, so it probably exaggerates differences between layers. The slab's free faces can set its gap. The melt's height is fixed by an assumed volume for each oxide, which the added thickness mostly repeats.", "note": "This is one small glass. Its step scatters from glass to glass by 0.6 to 1.2 V, depending on the layer, so only the mean of many is a prediction. A state's shares are as the DFT code divides it among the atoms, and another division would give other shares.", "zero_of_the_shifts": "The blank only adds HfO₂ to HfO₂, which should shift nothing, yet its vacuum step lies 0.26 ± 0.05 V from that of the stack with no layer, for an unknown cause. So the zero of these shifts is unsure by about that much, and those from the blank were mostly more negative than the measured ones.", "threshold_shift_of_all_cells_V": {"mean": -0.288, "standard_error": 0.073, "cells": 123, "mean_from_the_stack_with_no_layer": -0.022}, "r2SCAN": {"vacuum_step_hafnia_less_silica_eV": -2.663, "slab_gap_eV": 2.469, "highest_filled_state_shares": {"O": 0.93, "Si": 0.04, "Hf": 0.0, "Sn": 0.0, "Sr": 0.03}, "lowest_empty_state_shares": {"O": 0.57, "Si": 0.02, "Hf": 0.07, "Sn": 0.33, "Sr": 0.01}, "threshold_shift_V": 0.968, "largest_force_left_eV_per_angstrom": 0.114, "dopants": {"Sn": {"effective_coordination_number": 4.8, "oxygen_bond_angstrom": 2.024, "share_of_its_oxygens_on_Si": 0.33, "share_of_its_oxygens_on_Hf": 0.54}, "Sr": {"effective_coordination_number": 4.74, "oxygen_bond_angstrom": 2.489, "share_of_its_oxygens_on_Si": 0.67, "share_of_its_oxygens_on_Hf": 0.33}}, "Si_O_Si_bridges": 41, "oxygens_on_one_Si": 14, "O_O_bonds": 0}, "structure_from_the_learned_potentials": {"cell_angstrom": [10.5, 10.5, 29.0], "elements": "O O O O O Si Si O O O O O O O Si O O Si O O O Si Si Si Si O O Si O O O Si O Si O O O O O O O Si O O O Si O Si O O Si Si O O Si O Si O O Si Si O O O Si O Si O O Si O Si O O O O Hf Hf O Hf Hf O O O O O O O O Hf O O Hf Hf O Hf O Hf Hf O O O Hf O Hf Hf O Hf O Hf O O O O Hf O Hf Hf O Hf O Hf O Hf O O O O O O O O O O O O O O O Hf Hf Hf O O Sn Sr Sr Sn O O O Sn O O O O O O Sn O Sn O O Sn O O", "tags": "0001000011000001111000010111010011111001001001101011111011010011100111102112122122111112222121222111112112221121221212221112111222121122212121121111111111111111111111", "positions_angstrom": [[8.595, 2.858, 5.086], [7.49, 2.323, 7.396], [4.572, 2.184, 7.681], [2.745, 0.372, 17.751], [8.938, 7.068, 8.337], [7.246, 3.088, 5.987], [4.482, 1.883, 6.091], [7.182, 4.684, 6.27], [5.637, 6.535, 16.384], [4.706, 9.712, 9.669], [0.291, 10.341, 7.751], [3.583, 8.041, 5.634], [9.866, 8.601, 6.044], [5.073, 6.066, 6.198], [10.054, 2.414, 5.688], [10.072, 4.474, 11.435], [7.801, 5.276, 14.573], [3.964, 2.62, 9.132], [3.544, 1.3, 12.102], [5.875, 2.416, 5.407], [7.478, 7.368, 6.236], [3.532, 6.531, 6.238], [8.811, 2.454, 8.318], [5.209, 7.367, 13.19], [6.568, 6.095, 6.773], [8.659, 3.69, 9.358], [2.964, 1.256, 9.286], [0.867, 2.122, 15.081], [2.935, 6.519, 7.759], [3.568, 4.218, 9.315], [10.207, 0.818, 5.35], [3.209, 9.513, 6.222], [4.832, 4.43, 14.63], [0.809, 9.846, 11.185], [0.936, 0.891, 11.7], [1.9, 3.28, 11.262], [8.965, 1.133, 9.212], [2.65, 5.409, 5.424], [6.499, 6.269, 8.394], [5.11, 2.389, 10.284], [4.184, 0.282, 5.846], [2.167, 3.931, 5.965], [1.325, 5.561, 9.854], [8.343, 9.506, 7.863], [10.048, 2.59, 7.298], [7.604, 6.967, 9.394], [5.736, 2.368, 12.99], [9.527, 10.202, 8.76], [8.103, 5.998, 10.552], [0.786, 3.398, 5.262], [4.029, 0.572, 16.779], [2.053, 1.976, 12.192], [10.055, 9.558, 10.162], [2.144, 9.471, 10.326], [1.163, 4.755, 11.325], [2.064, 4.099, 7.6], [3.196, 10.121, 9.257], [5.603, 5.956, 12.564], [1.741, 9.798, 5.626], [8.592, 4.457, 10.81], [8.673, 8.107, 7.068], [3.147, 9.31, 7.824], [1.731, 5.615, 12.491], [6.001, 0.188, 11.604], [5.732, 9.239, 10.805], [3.262, 2.797, 5.561], [2.335, 5.307, 8.67], [6.941, 8.333, 10.108], [7.59, 3.823, 11.876], [5.121, 1.616, 11.7], [0.554, 9.04, 12.601], [0.245, 10.005, 6.16], [3.967, 2.605, 23.847], [5.065, 2.584, 20.183], [0.117, 5.654, 16.096], [1.525, 2.604, 23.908], [9.086, 0.825, 19.687], [2.675, 4.353, 23.482], [9.175, 7.853, 21.893], [6.587, 9.513, 18.419], [0.086, 6.103, 22.383], [9.216, 9.608, 23.844], [4.723, 6.044, 19.938], [5.151, 0.78, 18.068], [2.096, 7.396, 19.181], [5.178, 9.673, 20.247], [0.196, 0.816, 18.335], [9.215, 2.608, 23.846], [6.774, 2.606, 23.901], [2.674, 0.853, 23.481], [6.454, 0.856, 22.082], [7.988, 9.648, 19.93], [7.921, 4.355, 23.475], [3.726, 4.179, 19.695], [1.525, 9.602, 23.906], [0.088, 2.605, 22.377], [9.177, 0.862, 21.89], [8.95, 4.369, 16.065], [3.828, 0.778, 19.757], [10.454, 9.536, 20.204], [2.598, 2.384, 19.598], [0.668, 0.497, 15.199], [2.674, 7.852, 23.483], [2.595, 9.717, 19.983], [3.982, 7.737, 16.154], [5.336, 6.106, 22.373], [6.45, 4.356, 22.084], [7.921, 7.854, 23.475], [7.347, 3.308, 16.783], [1.258, 6.32, 17.542], [3.927, 0.856, 21.896], [4.366, 9.789, 15.884], [6.774, 6.106, 23.899], [3.967, 9.608, 23.853], [1.254, 9.434, 18.449], [3.926, 7.859, 21.896], [3.826, 7.977, 19.823], [7.924, 0.856, 23.473], [1.203, 0.854, 22.092], [0.09, 9.603, 22.377], [7.093, 4.575, 19.19], [9.007, 4.219, 19.817], [9.849, 3.846, 18.009], [5.337, 2.605, 22.374], [10.301, 7.99, 18.108], [9.986, 2.928, 15.156], [10.416, 2.668, 20.24], [1.201, 4.356, 22.096], [1.527, 6.103, 23.914], [3.97, 6.106, 23.85], [4.748, 8.301, 18.091], [6.775, 9.606, 23.901], [7.654, 0.824, 18.167], [1.971, 4.634, 18.686], [9.172, 4.361, 21.891], [3.923, 4.359, 21.893], [9.216, 6.105, 23.855], [8.162, 6.117, 17.073], [1.202, 7.85, 22.094], [6.57, 2.571, 18.395], [5.336, 9.606, 22.378], [9.14, 7.914, 19.74], [7.898, 2.469, 19.983], [6.452, 7.856, 22.084], [9.887, 9.885, 14.078], [1.206, 6.988, 14.122], [6.226, 0.194, 14.32], [6.361, 4.318, 13.352], [9.913, 6.051, 20.175], [4.268, 1.892, 15.905], [1.761, 2.405, 13.752], [6.384, 6.064, 18.132], [6.431, 8.055, 14.075], [7.22, 8.924, 16.668], [3.888, 7.484, 14.172], [7.176, 7.553, 19.175], [4.723, 3.936, 17.926], [2.034, 8.153, 16.735], [1.015, 2.726, 18.378], [8.376, 0.418, 13.714], [7.675, 7.32, 15.475], [4.977, 8.382, 11.941], [1.785, 2.806, 16.385], [3.753, 3.873, 16.091], [2.953, 5.781, 16.423], [9.457, 8.066, 14.8]]}, "structure_after_r2SCAN": {"cell_angstrom": [10.5, 10.5, 29.0], "elements": "O O O O O Si Si O O O O O O O Si O O Si O O O Si Si Si Si O O Si O O O Si O Si O O O O O O O Si O O O Si O Si O O Si Si O O Si O Si O O Si Si O O O Si O Si O O Si O Si O O O O Hf Hf O Hf Hf O O O O O O O O Hf O O Hf Hf O Hf O Hf Hf O O O Hf O Hf Hf O Hf O Hf O O O O Hf O Hf Hf O Hf O Hf O Hf O O O O O O O O O O O O O O O Hf Hf Hf O O Sn Sr Sr Sn O O O Sn O O O O O O Sn O Sn O O Sn O O", "tags": "0001000011000001111000010111010011111001001001101011111011010011100111102112122122111112222121222111112112221121221212221112111222121122212121121111111111111111111111", "positions_angstrom": [[8.595, 2.858, 5.086], [7.49, 2.323, 7.396], [4.572, 2.184, 7.681], [2.929, -0.07, 17.541], [8.938, 7.068, 8.337], [7.246, 3.088, 5.987], [4.482, 1.883, 6.091], [7.182, 4.684, 6.27], [5.83, 6.158, 16.19], [4.73, 9.653, 9.629], [0.291, 10.341, 7.751], [3.583, 8.041, 5.634], [9.866, 8.601, 6.044], [5.073, 6.066, 6.198], [10.054, 2.414, 5.688], [10.126, 4.443, 11.461], [7.937, 4.966, 14.395], [3.968, 2.61, 9.124], [3.615, 1.138, 11.976], [5.875, 2.416, 5.407], [7.478, 7.368, 6.236], [3.532, 6.531, 6.238], [8.811, 2.454, 8.318], [5.301, 7.113, 13.002], [6.568, 6.095, 6.773], [8.741, 3.726, 9.3], [2.984, 1.225, 9.288], [1.038, 1.772, 14.922], [2.935, 6.519, 7.759], [3.569, 4.204, 9.329], [10.207, 0.818, 5.35], [3.209, 9.513, 6.222], [4.978, 4.154, 14.524], [0.84, 9.712, 11.12], [0.98, 0.725, 11.71], [1.876, 3.101, 11.156], [8.968, 1.134, 9.224], [2.65, 5.409, 5.424], [6.499, 6.269, 8.394], [5.148, 2.346, 10.245], [4.184, 0.282, 5.846], [2.167, 3.931, 5.965], [1.315, 5.506, 9.853], [8.343, 9.506, 7.863], [10.048, 2.59, 7.298], [7.639, 6.908, 9.384], [5.833, 2.165, 12.9], [9.527, 10.202, 8.76], [8.144, 5.95, 10.555], [0.786, 3.398, 5.262], [4.197, 0.148, 16.556], [2.128, 1.813, 12.083], [10.057, 9.504, 10.131], [2.18, 9.386, 10.275], [1.229, 4.616, 11.28], [2.064, 4.099, 7.6], [3.222, 10.095, 9.24], [5.654, 5.704, 12.353], [1.741, 9.798, 5.626], [8.67, 4.416, 10.77], [8.673, 8.107, 7.068], [3.147, 9.31, 7.824], [1.936, 5.385, 12.43], [6.067, 0.059, 11.516], [5.765, 9.13, 10.722], [3.262, 2.797, 5.561], [2.335, 5.307, 8.67], [7.005, 8.28, 10.074], [7.678, 3.637, 11.743], [5.184, 1.479, 11.597], [0.61, 8.816, 12.475], [0.245, 10.005, 6.16], [4.171, 2.12, 23.606], [5.264, 2.107, 19.95], [0.296, 5.266, 15.858], [1.729, 2.119, 23.667], [9.272, 0.365, 19.446], [2.878, 3.869, 23.241], [9.378, 7.368, 21.652], [6.76, 9.077, 18.211], [0.29, 5.618, 22.142], [9.419, 9.124, 23.602], [4.916, 5.58, 19.719], [5.335, 0.345, 17.825], [2.284, 6.942, 18.961], [5.372, 9.208, 20.021], [0.386, 0.373, 18.118], [9.418, 2.123, 23.605], [6.977, 2.121, 23.659], [2.877, 0.368, 23.24], [6.658, 0.371, 21.841], [8.184, 9.188, 19.699], [8.124, 3.87, 23.234], [3.93, 3.714, 19.467], [1.729, 9.117, 23.665], [0.292, 2.12, 22.136], [9.381, 0.377, 21.649], [9.133, 4.007, 15.834], [4.018, 0.307, 19.519], [10.642, 9.056, 19.972], [2.798, 1.919, 19.386], [0.863, 0.15, 14.99], [2.878, 7.367, 23.242], [2.791, 9.246, 19.764], [4.139, 7.32, 15.963], [5.54, 5.621, 22.132], [6.654, 3.871, 21.842], [8.125, 7.37, 23.234], [7.552, 2.935, 16.605], [1.416, 5.859, 17.355], [4.13, 0.371, 21.655], [4.528, 9.376, 15.652], [6.978, 5.621, 23.658], [4.171, 9.123, 23.612], [1.449, 8.968, 18.231], [4.129, 7.375, 21.655], [4.02, 7.506, 19.589], [8.127, 0.371, 23.232], [1.406, 0.37, 21.851], [0.293, 9.118, 22.136], [7.269, 4.138, 19.005], [9.191, 3.777, 19.581], [10.064, 3.447, 17.786], [5.54, 2.12, 22.133], [10.483, 7.528, 17.885], [10.137, 2.53, 14.98], [10.604, 2.211, 20.01], [1.404, 3.871, 21.855], [1.731, 5.618, 23.673], [4.174, 5.621, 23.609], [4.904, 7.913, 17.867], [6.979, 9.121, 23.66], [7.841, 0.382, 17.944], [2.16, 4.174, 18.514], [9.376, 3.876, 21.65], [4.127, 3.874, 21.652], [9.419, 5.62, 23.614], [8.361, 5.727, 16.883], [1.406, 7.365, 21.853], [6.762, 2.126, 18.173], [5.54, 9.121, 22.136], [9.314, 7.446, 19.498], [8.1, 2.02, 19.748], [6.656, 7.372, 21.843], [9.962, 9.615, 13.956], [1.31, 6.788, 13.991], [6.297, -0.098, 14.092], [6.437, 4.099, 13.185], [10.117, 5.589, 19.934], [4.417, 1.485, 15.694], [1.961, 2.212, 13.667], [6.595, 5.596, 17.893], [6.544, 7.732, 13.901], [7.403, 8.521, 16.478], [3.992, 7.153, 13.994], [7.332, 7.099, 18.961], [4.915, 3.49, 17.698], [2.187, 7.727, 16.532], [1.199, 2.284, 18.197], [8.476, 0.178, 13.627], [7.812, 6.953, 15.271], [5.039, 8.224, 11.846], [1.95, 2.403, 16.241], [3.874, 3.456, 15.892], [3.129, 5.363, 16.285], [9.556, 7.778, 14.626]]}, "run_times": ["melt and quench of 2 cells with the learned potential PET-MAD, 64 runs (166 atoms): 2,169 to 5,450 s each on 4 vCPUs (AMD EPYC, Intel Xeon).", "r²SCAN relaxation, 127 runs (166 atoms): 110 to 1,096 s each on 16 vCPUs (AMD EPYC, Intel Xeon).", "HSE06 single point, 4 runs (166 atoms): 696 to 1,161 s each on 16 vCPUs (Intel Xeon)."]}